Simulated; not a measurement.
{"formula": "Hf3AlN", "space_group": "Cmcm", "property": "surface energy and work function", "of": {"face": "(1 3 0)", "termination": "Al, with 3 Hf at 0.30 Å beneath it as cut"}, "method": {"name": "r²SCAN on a slab", "program": "dft", "known_error": "In our r²SCAN tests, work functions were 0.2 eV too low on average and up to 0.7 (37 faces of 16 crystals), and five elements' mean surface energies within 21% of measurement; compounds' are untested."}, "notes": ["The surface stress is rough: in our test on one face of a metal, it went from 0.8 to 1.9 N/m with the mesh and the thickness.", "The slab is bare and stoichiometric. A learned potential (PET-OMat) chose its cut and starting positions, from which r²SCAN relaxed it. A reconstruction may have been missed, and no other thickness was tried.", "The values leave out spin–orbit coupling."], "structure": {"cell": {"a": 3.308, "b": 11.345, "c": 8.856}, "sites": [["Hf", "4c", 0, 0.0434, 0.25], ["Hf", "8f", 0, 0.3714, 0.0421], ["Al", "4c", 0, 0.7468, 0.25], ["N", "4a", 0, 0, 0]], "relaxed_in": "r²SCAN", "starting_structure": "a calculated one from the Materials Project", "slab": {"atoms": 50, "thickness_A": 12.4, "surface_cell": {"a": 7.54, "b": 8.86, "gamma": 90.0}}}, "values": {"surface_energy_J_per_m2": 1.95, "work_function_eV": 3.93, "tensile_surface_stress_averaged_over_directions_N_per_m": 2.1, "outer_atoms_move_out_from_slab_middle_A": {"Al": 0.04}}, "ground_state": {"method": "r²SCAN", "program": "dft", "energy_above_hull_meV_per_atom": 0, "magnetic_order": "none"}, "notes_on_the_results": {"notes": ["The cut breaks 27.0 Hf–Hf (3.01 to 3.31 Å), 12.0 Hf–Al (2.84 to 3.36 Å) and 6.0 Hf–N (2.24 Å) bonds per nm², besides 3.0 Al–Al (3.31 Å) contacts, for the two new faces together."]}, "run_times": {"this_property": ["The learned potential PET-OMat, first guess at the structure, which DFT may not use (10 atoms): 9 s on 4 vCPUs (AMD EPYC).", "The learned potential PET-OMat, screening and relaxations of candidate slabs, 3 runs (at most 112 atoms): from 38 s (1 face) to 2.5 min (14 faces) on 16 vCPUs, summing to 3.8 min.", "r²SCAN relaxation in a fixed cell, 4 runs (cell with vacuum): from 34 s (30 atoms, 55 k-points, 4 steps) to 94 s (20 atoms, 121 k-points, 6 steps) on 16 vCPUs (AMD EPYC), summing to 4.2 min.", "r²SCAN single point, 7 runs: from 30 s (10 atoms, 1,512 k-points) to 1.8 min (20 atoms, 170 k-points, cell with vacuum) on 16 vCPUs (AMD EPYC), summing to 6.5 min.", "Together these used 3.9 vCPU-hours.", "These runs were for 4 cuts of its faces together."]}}